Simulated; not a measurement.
{"formula": "Hf4SnC2Bi", "space_group": "P-6m2", "property": "plasma frequency and Fermi velocity", "method": {"name": "r²SCAN", "program": "The DFT code and BoltzTraP2 26.3.1", "known_error": "In our tests on 28 metals, its plasma frequencies missed the measured ones by 13% in the median and were mostly too high, most of all in the magnets Fe and FeSn, at 1.7 and 2.6 times the measured."}, "notes": ["BoltzTraP2 interpolated the bands from 700 irreducible k-points. The sums over the Fermi surface are at 300 K, without spin–orbit coupling. The plasma frequency is Drude's, unscreened. All electrons are taken to have one mean free path λ, which isn't calculated. Correlations that make electrons heavier are left out."], "values": {"plasma_frequency_eV": 5.43, "rms_fermi_velocity_1e5_m_per_s": 7.35, "resistivity_times_mean_free_path_1e-16_ohm_m2": 12.5, "lowest_plasma_frequency_eV": 2.47, "highest_plasma_frequency_eV": 6.42, "resistivity_times_mean_free_path_along_best_axis_1e-16_ohm_m2": 9.01, "resistivity_times_mean_free_path_along_worst_axis_1e-16_ohm_m2": 56.9}, "structure": {"cell": {"a": 3.385, "c": 14.308}, "sites": [["Hf", "2g", 0, 0, 0.3326], ["Hf", "2h", "1/3", "2/3", 0.1657], ["Sn", "1a", 0, 0, 0], ["C", "2i", "2/3", "1/3", 0.2499], ["Bi", "1d", "1/3", "2/3", 0.5]], "relaxed_in": "r²SCAN", "starting_structure": "a calculated one from the Open Quantum Materials Database"}, "ground_state": {"method": "r²SCAN", "program": "dft", "energy_above_hull_meV_per_atom": 38, "magnetic_order": "none"}, "notes_on_the_results": {"notes": ["The plasma frequency is 6.42 eV in the ab plane and 2.47 along c, with a root mean square of 5.43. On their own k-mesh, these sums have 0.37 states per eV and atom at the Fermi level.", "The resistivity times λ is 9.01 × 10⁻¹⁶ Ω m² in the ab plane and 56.9 along c, with a harmonic mean of 12.5."]}, "run_times": {"this_property": ["r²SCAN single point with band energies, 2 runs (8 atoms, 432 k-points): 28 s (bands at 72 k-points) and 41 s (bands at 120 k-points) on 4 vCPUs (AMD EPYC).", "r²SCAN single point with band energies, 5 runs (8 atoms, 432 k-points): from 18 s (bands at 300 k-points) to 43 s (bands at 700 k-points) on 16 vCPUs (AMD EPYC), summing to 2.2 min.", "BoltzTraP2, band interpolation and Boltzmann transport, 4 runs (8 atoms, 7 bands): from 10 s (300 irreducible k-points) to 17 s (700 irreducible k-points) on 4 vCPUs (AMD EPYC), summing to 50 s.", "Together these used 43 vCPU-minutes."]}}